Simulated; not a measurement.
{"formula": "IO2F", "space_group": "P2_12_12_1", "property": "Pockels effect", "method": {"name": "r²SCAN perturbation theory for χ⁽²⁾, the Raman tensors and the Born charges, and r²SCAN+rVV10 finite displacements for the vibrations at Γ, in a clamped cell at 0 K and at low optical frequency", "program": "The DFT code, with our own scripts for combining those by Veithen, Gonze and Ghosez's formula", "known_error": "In our tests on ten bulk crystals with gaps over 1.5 eV in r²SCAN, a main entry was typically 16% from the measured one and 0.6 to 1.3 times it, but three or four times off against films of AlN and GaN, and other entries were rougher."}, "notes": ["r is in Voigt's notation, with x, y and z along a, b and c. Symmetry gives the entries that aren't listed, and all change sign in the inverted crystal.", "Each largest value is over all polarisations of the light and directions of the field. The field's sense, which isn't given, is the one that makes r positive, and its parts' signs follow that.", "A field E changes the refractive index n by −n³rE/2.", "The values leave out spin–orbit coupling.", "The remaining notes are on the crystal's structure and ground state.", "The gap of a halide in r²SCAN+rVV10 is typically 25 to 35% too narrow, by our tests.", "With spin–orbit coupling a gap in r²SCAN+rVV10 is usually too narrow, so it needn't be nearer the real one than the gap without."], "structure": {"cell": {"a": 5.341, "b": 5.613, "c": 7.572}, "sites": [["I", "4a", 0.2092, 0.1071, 0.1677], ["O", "4a", 0.0696, 0.4479, 0.2567], ["O", "4a", 0.1031, 0.1682, 0.9488], ["F", "4a", 0.1313, 0.1793, 0.5808]], "relaxed_in": "r²SCAN+rVV10", "starting_structure": "a measured one from the Crystallography Open Database"}, "values": {"largest_r_pm_per_V": 9.6, "largest_n3r_pm_per_V": 79.1, "largest_n3r_over_the_permittivity_along_the_field_pm_per_V": 7.03, "of_the_largest_r": {"light_polarised": "at θ = 66° from z and φ = 42° from x", "field": "at θ = 36° from z and φ = 59° from x", "electrons_part_pm_per_V": 1.86, "ions_part_pm_per_V": 7.74, "clamped_permittivity_along_the_field": 12.0, "vibrations_that_give_most": [{"frequency_cm-1": 71, "part_pm_per_V": 2.76, "kinetic_energy": "76% on I, 13% on F and 11% on O"}, {"frequency_cm-1": 690, "part_pm_per_V": 1.39, "kinetic_energy": "87% on O"}]}, "of_the_largest_n3r_over_the_permittivity": {"light_polarised": "at θ = 63° from z and φ = 52° from x", "field": "at θ = 46° from z and φ = 23° from x", "refractive_index": 2.039, "r_pm_per_V": 8.67, "electrons_part_pm_per_V": 1.79, "ions_part_pm_per_V": 6.88, "clamped_permittivity_along_the_field": 10.5, "vibrations_that_give_most": [{"frequency_cm-1": 71, "part_pm_per_V": 2.18, "kinetic_energy": "76% on I, 13% on F and 11% on O"}, {"frequency_cm-1": 690, "part_pm_per_V": 1.1, "kinetic_energy": "87% on O"}]}, "r_pm_per_V": {"r63": 9.44, "r52": 8.61, "r41": 5.75}, "electrons_parts_pm_per_V": {"r63": 1.67, "r52": 1.83, "r41": 1.5}, "ions_parts_pm_per_V": {"r63": 7.77, "r52": 6.78, "r41": 4.24}, "refractive_indices_for_light_polarised": {"along a": 1.924, "along b": 2.125, "along c": 2.03}}, "ground_state": {"method": "r²SCAN+rVV10", "program": "dft", "energy_above_hull_meV_per_atom": 0, "magnetic_order": "none"}, "notes_on_the_results": {"notes": ["The electrons' response keeps r²SCAN's own gap, which is about 3.4 eV on its k-mesh, though a mesh can miss the band edges. The cell is clamped, as above its acoustic resonances, so the part that a piezoelectric strain adds is left out.", "The product n³r is largest for about the same light and field as r.", "The remaining notes are on the crystal's structure and ground state.", "An estimate puts this formula's other structure higher. It rests on a stored DFT result in the DFT code's r²SCAN, shifted by a fit to the scale of the DFT code's r²SCAN+rVV10. Only the shift depends on a structure that a learned potential relaxed."]}, "run_times": {"this_property": ["r²SCAN DFPT Raman tensors and χ⁽²⁾ with their ground state (16 atoms, 18 k-points, 48-point k-mesh for the density and further k-points of its own for the field's response): 42 s on 16 vCPUs (AMD EPYC).", "r²SCAN+rVV10 finite-difference Γ-point phonons with their ground state (16 atoms, 36 k-points): 71 s on 16 vCPUs (AMD EPYC).", "r²SCAN DFPT permittivity and Born charges with their ground state (16 atoms, 36 k-points, further k-points of its own for the field's response): 16 s on 16 vCPUs (AMD EPYC).", "Together these used 34 vCPU-minutes."]}}